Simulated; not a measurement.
{"formula": "Mg2Si", "space_group": "Fm-3m", "property": "relaxed structure and ground state", "method": {"name": "RPBE", "program": "dft", "in_general": "The crystal is relaxed with density functional theory in a plane-wave PAW code, using RPBE, a GGA functional, with spin. DFT starts from a learned potential's guess (PET-MAD or PET-OMat) where that lies near the starting structure, and from the starting structure too where the guess goes far. A few collinear magnetic orders are tried wherever a moment survives, and the relaxation keeps the starting symmetry unless such an order lowers it. All this is at 0 K, for perfectly ordered crystals, without zero-point energy, spin–orbit coupling, a Hubbard U or long-range dispersion forces."}, "structure": {"cell": {"a": 6.419}, "sites": [["Mg", "8c", 0.25, 0.25, 0.25], ["Si", "4a", 0, 0, 0]], "relaxed_in": "RPBE", "starting_structure": "a measured one from the Crystallography Open Database", "before_relaxation": {"space_group": "Fm-3m", "cell": {"a": 6.35}, "sites": [["Mg", "8c", 0.25, 0.25, 0.25], ["Si", "4a", 0, 0, 0]]}}, "values": {"volume_Å3_per_atom": 22.04, "density_g_per_cm3": 1.93, "formation_energy_eV_per_atom": -0.154, "band_gap_eV": 0.28, "least_direct_gap_eV": 1.8, "magnetic_order": "none"}, "measured": ["Measured at an unlisted temperature: a = 6.350 Å (Zeitschrift für Metallkunde 66, 605, 1975; COD 1537740). The relaxed volume is 3.3% larger."], "notes_on_the_results": {"notes": ["Relaxed Mg₂Si: space group Fm-3m, 3 atoms in the primitive cell, 22.04 Å³ per atom, 1.93 g/cm³", "Neighbours: Mg has 4 Si at 2.78 Å and 6 Mg at 3.21 Å. Si has 8 Mg at 2.78 Å [cube].", "Formation energy: −0.154 eV per atom, from hcp Mg (space group P6_3/mmc) and Si (space group Fd-3m).", "Magnetism: no moments survive from a start with parallel spins.", "Band gap (RPBE): 0.28 eV, indirect, from Γ to X. The least direct gap is 1.80 eV, at Γ."]}, "run_times": {"this_calculation": ["RPBE single point, 2 runs (3 atoms): 1 s (5×5×5 k-mesh, spin-polarised) and 1 s (8×8×8 k-mesh) on 4 vCPUs (Intel Xeon).", "RPBE relaxation (3 atoms, 7×7×7 k-mesh, 5 steps): 2 s on 4 vCPUs (Intel Xeon).", "RPBE single point with band energies, 3 runs (3 atoms, 7×7×7 k-mesh): from 1 s (bands at 72 k-points) to 1 s (bands at 11 k-points) on 4 vCPUs (Intel Xeon), summing to 3 s.", "Together these used 28 vCPU-seconds."]}}